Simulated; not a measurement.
{"formula": "CsRbAu4P2", "space_group": "I-4m2", "property": "band gap", "method": {"name": "HSE06, without phonons or spin–orbit coupling, but for the values that name the coupling", "program": "dft", "known_error": "In our tests on 150 semiconductors to which it gave 1 to 4 eV, HSE06 missed the measured gap by 0.3 eV on average, and was up to about 1 eV too narrow in ionic ones."}, "notes": ["The change that spin–orbit coupling makes to the gap is from HSE06 made self-consistent with it.", "In our tests on 16 gaps under 4 eV, HSE06 with the coupling was 0.2 eV narrower than measured on average, and it can be 1 eV narrower in an ionic crystal."], "values": {"band_gap_eV": 1.44, "gap_type": "direct", "valence_top_at": "Γ", "conduction_bottom_at": "Γ", "least_direct_gap_eV": 1.44, "band_gap_with_spin_orbit_eV": 1.28, "least_direct_gap_with_spin_orbit_eV": 1.28}, "structure": {"cell": {"a": 5.925, "c": 14.412}, "sites": [["Cs", "2a", 0, 0, 0], ["Rb", "2c", 0, 0.5, 0.25], ["Au", "8i", 0.2485, 0, 0.3741], ["P", "2b", 0, 0, 0.5], ["P", "2d", 0, 0.5, 0.75]], "relaxed_in": "r²SCAN+rVV10", "starting_structure": "a calculated one from the Open Quantum Materials Database"}, "ground_state": {"method": "r²SCAN+rVV10", "program": "dft", "energy_above_hull_meV_per_atom": 25, "band_gap_eV": 1.11, "band_gap_with_spin_orbit_eV": 0.96, "magnetic_order": "none"}, "notes_on_the_results": {"notes": ["The remaining notes are on the crystal's structure and ground state.", "The crystal's relaxation began in space group I-4 with 8 atoms in the primitive cell, and ended within 0.03 Å of the higher symmetry of space group I-4m2."]}, "run_times": {"this_property": ["HSE06 single point with band energies (8 atoms, 75 k-points, bands at 5 k-points): 16 s on 16 vCPUs (AMD EPYC).", "HSE06 single point (8 atoms, 16 k-points): 7 s on 16 vCPUs (Intel Xeon).", "HSE06+SOC single point (8 atoms, 16 k-points): 43 s on 16 vCPUs (AMD EPYC).", "Together these used 18 vCPU-minutes."]}}